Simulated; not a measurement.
{"material": "amorphous Al₀.₇La₀.₃O₁.₅ on Si", "family": "amorphous insulators on silicon, germanium and other cubic channels", "design": {"channel": "Si", "host": "Al", "guest": "La", "share": 0.3, "nitrogen": 0}, "what": "one periodic stack of amorphous Al₀.₇La₀.₃O₁.₅ and Si(001), with two interfaces", "formula": "Al35La15O91Si88", "method": "A stack is periodic, with two abrupt interfaces on Si(001), and has no native oxide, interlayer, hydrogen or fixed charge. The insulator has just enough extra anions to take the electrons of the faces' cut bonds. The insulator was melted and quenched between the faces by the learned potential PET-MAD, with every mass set to 25 u, under restraints that keep the channel whole, its back bonds free of anions, the anions apart and the film unpolarised. Then r²SCAN relaxed it for up to about eight steps at one k-point, with the channel's inner planes held, and lined up the two sides by the potentials at their atoms. The insulator's edges are medians over 6 cells of the glass alone, which PET-MAD quenched and r²SCAN relaxed. They are from PBE0 with 1/ε∞ of exact exchange, in one snapshot of PET-MAD's zero-point and 300 K vibrations. The channel's edges are HSE06's at r²SCAN's lattice, with the valence edge raised as spin–orbit coupling raises r²SCAN's. The code is our DFT code, but for the channel's lattice and spin–orbit shift and the glass's ε∞, which are VASP's.", "check_against_measurements": {"summary": "This method failed its check, against internal photoemission from one group on 12 channels and photoemission from seven groups on silicon. Between channels, a change in the insulator's conduction edge over the channel's valence edge was 0.68 eV off (root mean square), where 0.5 was allowed and predicting no change gives 0.70. A change of insulator was 0.69 eV off for electrons, against 0.64, and 0.87 for holes, against 0.92. Without silica, both were about twice as far off as predicting no change. Against internal photoemission, the conduction edges of insulators other than silica lay 0.5 eV too low on silicon, on average, and 0.5 eV too high on germanium. Barriers for holes were 0.7 eV too high on average, and Al₂O₃'s and HfO₂'s on silicon 0.9 to 2.3 eV too high. Nine of the alloy channels weren't compared, SiGe among them. The channel's gap, which the barrier for electrons subtracts, is unchecked, as are the density, the permittivity and the bonds.", "properties": {}}, "caveats": ["The potential feels no long-range field, and it sets where the ions near the interface end up, and so the interface's dipole. Melting eight pairs again in r²SCAN moved their mean barriers by up to 0.7 eV, and the standard errors leave that out.", "A stack has a gap if r²SCAN gives it over 0.3 eV at its one k-point. The others are averaged in, and the mean is unsound if they are the majority.", "By our own rule, a cell is partly crystallised if its cations' strongest Bragg peak is over half a perfect crystal's. Glassy ones have 0.15 to 0.4 of it, and some lie between.", "The hybrid's gaps of these glasses can miss those of real films by about 2 eV either way. Silica's is 9.9 eV against a measured 8.9 (Afanas'ev and Stesmans, 2000)."], "why_null": "On silicon, melts by this potential put the conduction edges of Al₂O₃, AlN and ZrO₂ 0.9 to 1.7 eV below those from internal photoemission, so such melts' barriers are left null where the cations are mostly Al or mostly Zr.", "against_photoemission": "This very pair wasn't compared. In the check's AlLaO₃ on Si, the insulator's conduction edge over the channel's valence edge is within 0.1 eV of one group's measured value, and the barrier for holes is 0.36 eV above what follows from that group's gap of the insulator. This design may miss by another amount.", "this_stack": {"electron_barrier_ev": null, "hole_barrier_ev": null, "r2scan_gap_at_one_k_point_ev": 1.214}, "mean_of_all_stacks": {"electron_barrier_ev": null, "hole_barrier_ev": null, "percent_with_a_gap": 100.0}, "partly_crystallised": false, "strongest_bragg_peak_of_the_cations": 0.176, "mean_atom_of_the_channel_faces": {"bonds_to_insulator_anions": 2.0, "bonds_to_insulator_cations": 0.0, "bonds_along_the_face": 0.0, "share_with_under_four_bonds": 0.0}, "largest_force_left_ev_angstrom": 0.04, "quench_ps": 13.8, "structure_from_learned_potential": {"lattice_angstrom": [[10.88, 0.0, 0.0], [0.0, 10.88, 0.0], [0.0, 0.0, 32.028]], "sites_fractional": [["Si", 0.9752, 0.9797, 0.4293], ["Si", 0.29, 0.2677, 0.422], ["Si", 0.0312, 0.5224, 0.4239], ["Si", 0.2401, 0.7385, 0.4251], ["Si", 0.518, 0.0257, 0.4271], ["Si", 0.7359, 0.222, 0.426], ["Si", 0.4907, 0.4856, 0.4219], ["Si", 0.7772, 0.7616, 0.4225], ["Si", 0.1339, 0.3731, 0.383], ["Si", 0.3885, 0.1269, 0.3794], ["Si", 0.1287, 0.8834, 0.386], ["Si", 0.3783, 0.6279, 0.3819], ["Si", 0.6347, 0.3729, 0.3835], ["Si", 0.8767, 0.1202, 0.383], ["Si", 0.6254, 0.8751, 0.386], ["Si", 0.8853, 0.6238, 0.3808], ["Si", 0.0017, 0.2502, 0.3413], ["Si", 0.2522, 0.003, 0.3409], ["Si", 0.0067, 0.7559, 0.3401], ["Si", 0.2522, 0.5019, 0.3395], ["Si", 0.5079, 0.2555, 0.3384], ["Si", 0.7488, 0.9976, 0.3405], ["Si", 0.5033, 0.7538, 0.3407], ["Si", 0.7542, 0.5005, 0.3403], ["Si", 0.125, 0.125, 0.2972], ["Si", 0.375, 0.375, 0.2972], ["Si", 0.125, 0.625, 0.2972], ["Si", 0.375, 0.875, 0.2972], ["Si", 0.625, 0.125, 0.2972], ["Si", 0.875, 0.375, 0.2972], ["Si", 0.625, 0.625, 0.2972], ["Si", 0.875, 0.875, 0.2972], ["Si", 0.0, 0.0, 0.2548], ["Si", 0.25, 0.25, 0.2548], ["Si", 0.0, 0.5, 0.2548], ["Si", 0.25, 0.75, 0.2548], ["Si", 0.5, 0.0, 0.2548], ["Si", 0.75, 0.25, 0.2548], ["Si", 0.5, 0.5, 0.2548], ["Si", 0.75, 0.75, 0.2548], ["Si", 0.125, 0.375, 0.2123], ["Si", 0.375, 0.125, 0.2123], ["Si", 0.125, 0.875, 0.2123], ["Si", 0.375, 0.625, 0.2123], ["Si", 0.625, 0.375, 0.2123], ["Si", 0.875, 0.125, 0.2123], ["Si", 0.625, 0.875, 0.2123], ["Si", 0.875, 0.625, 0.2123], ["Si", 0.0, 0.25, 0.1698], ["Si", 0.25, 0.0, 0.1698], ["Si", 0.0, 0.75, 0.1698], ["Si", 0.25, 0.5, 0.1698], ["Si", 0.5, 0.25, 0.1698], ["Si", 0.75, 0.0, 0.1698], ["Si", 0.5, 0.75, 0.1698], ["Si", 0.75, 0.5, 0.1698], ["Si", 0.125, 0.125, 0.1274], ["Si", 0.375, 0.375, 0.1274], ["Si", 0.125, 0.625, 0.1274], ["Si", 0.375, 0.875, 0.1274], ["Si", 0.625, 0.125, 0.1274], ["Si", 0.875, 0.375, 0.1274], ["Si", 0.625, 0.625, 0.1274], ["Si", 0.875, 0.875, 0.1274], ["Si", 0.9969, 0.0021, 0.0839], ["Si", 0.2487, 0.2513, 0.0842], ["Si", 0.0024, 0.4979, 0.0848], ["Si", 0.2452, 0.755, 0.0854], ["Si", 0.501, 0.9976, 0.0871], ["Si", 0.7457, 0.2536, 0.0856], ["Si", 0.4994, 0.4999, 0.0834], ["Si", 0.7496, 0.7506, 0.0841], ["Si", 0.1192, 0.3676, 0.0399], ["Si", 0.376, 0.1195, 0.0458], ["Si", 0.1253, 0.8827, 0.0406], ["Si", 0.3695, 0.6295, 0.0438], ["Si", 0.6247, 0.3736, 0.04], ["Si", 0.8654, 0.1269, 0.0434], ["Si", 0.6199, 0.8752, 0.043], ["Si", 0.8789, 0.6263, 0.0429], ["Si", 0.9719, 0.2551, 0.9978], ["Si", 0.2749, 0.9869, 0.9991], ["Si", 0.0161, 0.7405, 0.0001], ["Si", 0.2226, 0.5245, 0.0035], ["Si", 0.5104, 0.2227, 0.0022], ["Si", 0.7198, 0.023, 0.0017], ["Si", 0.4752, 0.7713, 0.0012], ["Si", 0.7806, 0.4781, 0.0018], ["O", 0.3969, 0.1622, 0.5598], ["Al", 0.9078, 0.7057, 0.7522], ["La", 0.3594, 0.3883, 0.7495], ["Al", 0.4183, 0.3441, 0.6363], ["O", 0.9743, 0.0123, 0.8956], ["O", 0.741, 0.2188, 0.6268], ["O", 0.7947, 0.8216, 0.7577], ["O", 0.7699, 0.1038, 0.7434], ["Al", 0.8152, 0.5157, 0.9087], ["Al", 0.3644, 0.0728, 0.648], ["O", 0.0021, 0.4745, 0.4704], ["O", 0.8779, 0.8675, 0.4354], ["O", 0.4128, 0.5134, 0.8125], ["O", 0.8251, 0.8404, 0.5361], ["O", 0.9794, 0.7925, 0.953], ["Al", 0.0749, 0.2507, 0.7235], ["O", 0.4785, 0.1908, 0.6447], ["O", 0.6798, 0.6004, 0.5383], ["O", 0.2717, 0.484, 0.9571], ["O", 0.2792, 0.7767, 0.4725], ["O", 0.9854, 0.732, 0.6206], ["O", 0.6096, 0.118, 0.9821], ["O", 0.2921, 0.9338, 0.5445], ["O", 0.1721, 0.3748, 0.7182], ["La", 0.1596, 0.5924, 0.5162], ["O", 0.4111, 0.9209, 0.6373], ["Al", 0.8717, 0.1731, 0.7797], ["O", 0.1748, 0.4864, 0.8603], ["O", 0.1818, 0.0914, 0.865], ["Al", 0.0537, 0.1567, 0.9041], ["O", 0.4713, 0.4462, 0.679], ["O", 0.7396, 0.3807, 0.8953], ["Al", 0.8053, 0.2752, 0.8636], ["O", 0.2916, 0.7651, 0.8205], ["La", 0.1348, 0.4845, 0.6504], ["O", 0.9449, 0.6451, 0.5392], ["Al", 0.3244, 0.4323, 0.8484], ["O", 0.4051, 0.3834, 0.892], ["O", 0.3179, 0.8436, 0.7349], ["O", 0.9703, 0.2708, 0.8721], ["O", 0.7953, 0.3029, 0.8077], ["O", 0.1619, 0.6907, 0.6777], ["O", 0.1234, 0.6351, 0.9869], ["O", 0.2427, 0.6162, 0.5917], ["O", 0.2524, 0.2099, 0.4664], ["O", 0.5479, 0.9596, 0.7401], ["Al", 0.2747, 0.0143, 0.9038], ["La", 0.9668, 0.1969, 0.6058], ["O", 0.5075, 0.7888, 0.5147], ["O", 0.9922, 0.0253, 0.478], ["O", 0.7452, 0.544, 0.9584], ["Al", 0.3124, 0.34, 0.9337], ["O", 0.5372, 0.7371, 0.688], ["O", 0.4878, 0.2118, 0.7378], ["O", 0.1129, 0.16, 0.552], ["O", 0.0624, 0.7692, 0.7533], ["Al", 0.5427, 0.6364, 0.5083], ["La", 0.5423, 0.5442, 0.9171], ["Al", 0.3981, 0.5711, 0.5841], ["O", 0.6392, 0.2768, 0.54], ["O", 0.4858, 0.669, 0.6174], ["O", 0.2617, 0.8583, 0.8969], ["O", 0.3351, 0.0564, 0.7928], ["Al", 0.7082, 0.9624, 0.7623], ["La", 0.6029, 0.9998, 0.9005], ["O", 0.3896, 0.3775, 0.4371], ["La", 0.4155, 0.3309, 0.5184], ["Al", 0.8923, 0.9057, 0.9265], ["Al", 0.2543, 0.0865, 0.5633], ["Al", 0.3823, 0.8768, 0.5015], ["Al", 0.3742, 0.6558, 0.7915], ["O", 0.7444, 0.6952, 0.4657], ["O", 0.94, 0.0575, 0.8102], ["O", 0.7059, 0.9649, 0.817], ["Al", 0.5436, 0.5864, 0.6633], ["O", 0.8277, 0.093, 0.5438], ["O", 0.5454, 0.5381, 0.4644], ["O", 0.306, 0.0727, 0.6993], ["O", 0.9767, 0.5147, 0.9065], ["O", 0.6531, 0.9068, 0.6184], ["O", 0.3629, 0.6357, 0.8906], ["Al", 0.7839, 0.2371, 0.5217], ["O", 0.2076, 0.4027, 0.5225], ["O", 0.2265, 0.0603, 0.6191], ["O", 0.4392, 0.9894, 0.4673], ["O", 0.8793, 0.3712, 0.9883], ["O", 0.8708, 0.5751, 0.7826], ["O", 0.4246, 0.2775, 0.9659], ["Al", 0.9404, 0.7777, 0.5718], ["Al", 0.4139, 0.0684, 0.7442], ["Al", 0.4785, 0.8108, 0.7333], ["O", 0.9997, 0.1781, 0.9567], ["O", 0.0718, 0.9139, 0.6734], ["O", 0.1371, 0.6292, 0.4362], ["Al", 0.7994, 0.6882, 0.516], ["O", 0.9212, 0.4359, 0.6431], ["O", 0.8909, 0.3281, 0.5502], ["La", 0.6604, 0.2409, 0.6953], ["O", 0.7737, 0.9631, 0.9587], ["O", 0.4801, 0.4293, 0.5945], ["O", 0.7552, 0.1265, 0.8741], ["O", 0.5261, 0.8284, 0.8681], ["Al", 0.9236, 0.9726, 0.5259], ["O", 0.625, 0.1273, 0.4409], ["O", 0.6947, 0.5495, 0.651], ["O", 0.1063, 0.0975, 0.7436], ["O", 0.2897, 0.6015, 0.7483], ["O", 0.306, 0.2958, 0.8184], ["O", 0.9088, 0.6557, 0.6983], ["O", 0.5163, 0.7199, 0.7763], ["La", 0.689, 0.7413, 0.8268], ["La", 0.2124, 0.8359, 0.6091], ["Al", 0.3218, 0.1494, 0.8382], ["O", 0.1682, 0.2899, 0.9141], ["Al", 0.8432, 0.005, 0.8513], ["O", 0.4099, 0.5627, 0.5303], ["Al", 0.2075, 0.7258, 0.7289], ["O", 0.2372, 0.0509, 0.9549], ["O", 0.9535, 0.2963, 0.755], ["O", 0.0311, 0.9094, 0.5631], ["Al", 0.0138, 0.7621, 0.6727], ["La", 0.1616, 0.6563, 0.9097], ["O", 0.5325, 0.7108, 0.9607], ["O", 0.3764, 0.8797, 0.9868], ["La", 0.1419, 0.9512, 0.796], ["O", 0.7697, 0.4251, 0.721], ["Al", 0.829, 0.5184, 0.6791], ["Al", 0.1388, 0.0506, 0.6901], ["La", 0.6125, 0.0836, 0.5853], ["Al", 0.0674, 0.3941, 0.886], ["La", 0.7295, 0.4389, 0.5858], ["Al", 0.5353, 0.8195, 0.6371], ["O", 0.8035, 0.8686, 0.8815], ["O", 0.8114, 0.2575, 0.4685], ["O", 0.0541, 0.1843, 0.6733], ["O", 0.4078, 0.0848, 0.8811], ["Al", 0.3747, 0.781, 0.8675], ["O", 0.7187, 0.6139, 0.88], ["Al", 0.8472, 0.42, 0.7699], ["La", 0.0619, 0.2702, 0.4931], ["O", 0.2626, 0.3447, 0.6314]]}, "structure_after_r2scan": {"lattice_angstrom": [[10.88, 0.0, 0.0], [0.0, 10.88, 0.0], [0.0, 0.0, 32.028]], "sites_fractional": [["Si", 0.9719, 0.9773, 0.4282], ["Si", 0.2856, 0.2673, 0.4213], ["Si", 0.028, 0.5198, 0.4228], ["Si", 0.2352, 0.7362, 0.4246], ["Si", 0.5138, 0.0237, 0.4264], ["Si", 0.7313, 0.219, 0.4248], ["Si", 0.4865, 0.4842, 0.4212], ["Si", 0.7739, 0.7608, 0.4215], ["Si", 0.1311, 0.3723, 0.3823], ["Si", 0.3849, 0.126, 0.3793], ["Si", 0.1268, 0.8825, 0.3857], ["Si", 0.3754, 0.6274, 0.3818], ["Si", 0.6321, 0.3728, 0.3835], ["Si", 0.8741, 0.119, 0.3825], ["Si", 0.6223, 0.8739, 0.3857], ["Si", 0.8823, 0.6226, 0.3805], ["Si", 0.9999, 0.2487, 0.3407], ["Si", 0.2508, 0.0017, 0.3404], ["Si", 0.0052, 0.7545, 0.3399], ["Si", 0.251, 0.5012, 0.3391], ["Si", 0.5062, 0.2541, 0.3384], ["Si", 0.7468, 0.9957, 0.3401], ["Si", 0.5015, 0.7522, 0.3403], ["Si", 0.7525, 0.4992, 0.3399], ["Si", 0.125, 0.125, 0.2972], ["Si", 0.375, 0.375, 0.2972], ["Si", 0.125, 0.625, 0.2972], ["Si", 0.375, 0.875, 0.2972], ["Si", 0.625, 0.125, 0.2972], ["Si", 0.875, 0.375, 0.2972], ["Si", 0.625, 0.625, 0.2972], ["Si", 0.875, 0.875, 0.2972], ["Si", 0.0, 0.0, 0.2548], ["Si", 0.25, 0.25, 0.2548], ["Si", 0.0, 0.5, 0.2548], ["Si", 0.25, 0.75, 0.2548], ["Si", 0.5, 0.0, 0.2548], ["Si", 0.75, 0.25, 0.2548], ["Si", 0.5, 0.5, 0.2548], ["Si", 0.75, 0.75, 0.2548], ["Si", 0.125, 0.375, 0.2123], ["Si", 0.375, 0.125, 0.2123], ["Si", 0.125, 0.875, 0.2123], ["Si", 0.375, 0.625, 0.2123], ["Si", 0.625, 0.375, 0.2123], ["Si", 0.875, 0.125, 0.2123], ["Si", 0.625, 0.875, 0.2123], ["Si", 0.875, 0.625, 0.2123], ["Si", 0.0, 0.25, 0.1698], ["Si", 0.25, 0.0, 0.1698], ["Si", 0.0, 0.75, 0.1698], ["Si", 0.25, 0.5, 0.1698], ["Si", 0.5, 0.25, 0.1698], ["Si", 0.75, 0.0, 0.1698], ["Si", 0.5, 0.75, 0.1698], ["Si", 0.75, 0.5, 0.1698], ["Si", 0.125, 0.125, 0.1274], ["Si", 0.375, 0.375, 0.1274], ["Si", 0.125, 0.625, 0.1274], ["Si", 0.375, 0.875, 0.1274], ["Si", 0.625, 0.125, 0.1274], ["Si", 0.875, 0.375, 0.1274], ["Si", 0.625, 0.625, 0.1274], ["Si", 0.875, 0.875, 0.1274], ["Si", 0.9966, 0.0022, 0.0839], ["Si", 0.2481, 0.2517, 0.0843], ["Si", 0.0018, 0.4985, 0.0846], ["Si", 0.2452, 0.7549, 0.0852], ["Si", 0.5004, 0.998, 0.0868], ["Si", 0.7458, 0.2531, 0.0853], ["Si", 0.499, 0.5003, 0.0835], ["Si", 0.7493, 0.7509, 0.0842], ["Si", 0.1187, 0.3676, 0.0395], ["Si", 0.3741, 0.1201, 0.0454], ["Si", 0.1244, 0.8829, 0.0404], ["Si", 0.3697, 0.6293, 0.0435], ["Si", 0.6234, 0.3742, 0.0398], ["Si", 0.865, 0.1253, 0.0429], ["Si", 0.6198, 0.8749, 0.0426], ["Si", 0.877, 0.6264, 0.0425], ["Si", 0.9706, 0.2551, 0.9977], ["Si", 0.2742, 0.9865, 0.9988], ["Si", 0.0155, 0.7396, 0.0001], ["Si", 0.2224, 0.5249, 0.0035], ["Si", 0.5095, 0.2228, 0.0022], ["Si", 0.7183, 0.0228, 0.001], ["Si", 0.4743, 0.7721, 0.001], ["Si", 0.7799, 0.4776, 0.0014], ["O", 0.3863, 0.1588, 0.5608], ["Al", 0.9055, 0.7016, 0.7503], ["La", 0.3556, 0.3848, 0.7494], ["Al", 0.4175, 0.3426, 0.6352], ["O", 0.9714, 0.0125, 0.8952], ["O", 0.736, 0.2108, 0.6256], ["O", 0.7922, 0.817, 0.7564], ["O", 0.7684, 0.1, 0.7426], ["Al", 0.8135, 0.5139, 0.9081], ["Al", 0.3659, 0.0707, 0.6463], ["O", 0.9992, 0.4698, 0.4692], ["O", 0.8748, 0.8654, 0.4353], ["O", 0.4109, 0.5124, 0.8114], ["O", 0.82, 0.8394, 0.5349], ["O", 0.9781, 0.7922, 0.9531], ["Al", 0.0729, 0.2441, 0.7213], ["O", 0.4775, 0.1898, 0.6432], ["O", 0.6699, 0.6011, 0.5375], ["O", 0.2716, 0.4848, 0.9569], ["O", 0.272, 0.7752, 0.4723], ["O", 0.9811, 0.7262, 0.619], ["O", 0.6087, 0.1184, 0.9821], ["O", 0.2845, 0.9328, 0.5445], ["O", 0.171, 0.368, 0.7165], ["La", 0.1497, 0.5874, 0.5157], ["O", 0.4139, 0.9216, 0.633], ["Al", 0.8702, 0.1697, 0.7789], ["O", 0.1731, 0.485, 0.8595], ["O", 0.1794, 0.0905, 0.8647], ["Al", 0.0529, 0.1558, 0.9037], ["O", 0.468, 0.4444, 0.678], ["O", 0.7392, 0.3787, 0.8945], ["Al", 0.8054, 0.2739, 0.8628], ["O", 0.29, 0.7655, 0.8184], ["La", 0.1301, 0.4787, 0.6491], ["O", 0.9333, 0.6399, 0.5385], ["Al", 0.3239, 0.4329, 0.8483], ["O", 0.4037, 0.3839, 0.8921], ["O", 0.3158, 0.839, 0.7324], ["O", 0.97, 0.2691, 0.8712], ["O", 0.7957, 0.3006, 0.8066], ["O", 0.158, 0.6853, 0.6761], ["O", 0.1231, 0.6349, 0.9868], ["O", 0.2378, 0.6137, 0.5906], ["O", 0.2468, 0.21, 0.4659], ["O", 0.546, 0.9575, 0.7389], ["Al", 0.2715, 0.0111, 0.9031], ["La", 0.9519, 0.1965, 0.6054], ["O", 0.4969, 0.7875, 0.5159], ["O", 0.9904, 0.0231, 0.477], ["O", 0.7437, 0.543, 0.9577], ["Al", 0.311, 0.3397, 0.9336], ["O", 0.5357, 0.7362, 0.6861], ["O", 0.4875, 0.2103, 0.7366], ["O", 0.1022, 0.1537, 0.5526], ["O", 0.0603, 0.7647, 0.7513], ["Al", 0.5323, 0.6358, 0.5077], ["La", 0.5403, 0.5453, 0.9169], ["Al", 0.3931, 0.5681, 0.5831], ["O", 0.6307, 0.2713, 0.5384], ["O", 0.4805, 0.6666, 0.6162], ["O", 0.2589, 0.8551, 0.8959], ["O", 0.333, 0.0574, 0.7911], ["Al", 0.7069, 0.9585, 0.7612], ["La", 0.6013, 0.997, 0.8981], ["O", 0.3867, 0.3752, 0.4367], ["La", 0.405, 0.3267, 0.5186], ["Al", 0.8905, 0.9046, 0.926], ["Al", 0.2439, 0.0832, 0.5642], ["Al", 0.3734, 0.8763, 0.5012], ["Al", 0.3721, 0.6541, 0.79], ["O", 0.7381, 0.6944, 0.4645], ["O", 0.94, 0.0538, 0.8088], ["O", 0.7056, 0.961, 0.8159], ["Al", 0.54, 0.5843, 0.6622], ["O", 0.8222, 0.0895, 0.5419], ["O", 0.5387, 0.5396, 0.4637], ["O", 0.3086, 0.0687, 0.6975], ["O", 0.9751, 0.5139, 0.9053], ["O", 0.6552, 0.9031, 0.6172], ["O", 0.3609, 0.6333, 0.8881], ["Al", 0.7758, 0.233, 0.5201], ["O", 0.1981, 0.3982, 0.5233], ["O", 0.2207, 0.0569, 0.6212], ["O", 0.435, 0.9865, 0.4668], ["O", 0.8782, 0.371, 0.9875], ["O", 0.8715, 0.5713, 0.7812], ["O", 0.4241, 0.2776, 0.9657], ["Al", 0.9337, 0.7736, 0.5707], ["Al", 0.4134, 0.0674, 0.7427], ["Al", 0.4766, 0.8087, 0.7317], ["O", 0.9987, 0.179, 0.9563], ["O", 0.0701, 0.9095, 0.6701], ["O", 0.1323, 0.6273, 0.4357], ["Al", 0.79, 0.6882, 0.515], ["O", 0.9158, 0.43, 0.6414], ["O", 0.8807, 0.3258, 0.5488], ["La", 0.66, 0.2368, 0.6944], ["O", 0.7706, 0.9633, 0.9575], ["O", 0.4788, 0.4281, 0.5933], ["O", 0.7541, 0.1251, 0.8721], ["O", 0.5237, 0.8253, 0.8665], ["Al", 0.9215, 0.9701, 0.525], ["O", 0.6206, 0.1253, 0.4408], ["O", 0.6907, 0.5455, 0.6495], ["O", 0.1059, 0.0902, 0.7387], ["O", 0.2881, 0.5983, 0.7469], ["O", 0.3063, 0.2949, 0.8185], ["O", 0.9055, 0.6515, 0.6965], ["O", 0.5144, 0.7175, 0.7745], ["La", 0.6876, 0.7383, 0.8255], ["La", 0.2089, 0.8296, 0.608], ["Al", 0.3185, 0.1473, 0.8375], ["O", 0.1673, 0.29, 0.9136], ["Al", 0.844, 0.0029, 0.8505], ["O", 0.4013, 0.5584, 0.5293], ["Al", 0.2055, 0.7212, 0.727], ["O", 0.235, 0.0486, 0.9543], ["O", 0.9533, 0.2906, 0.7536], ["O", 0.0283, 0.902, 0.5614], ["Al", 0.0103, 0.7585, 0.6708], ["La", 0.1608, 0.6529, 0.9095], ["O", 0.53, 0.7126, 0.9598], ["O", 0.3766, 0.881, 0.9861], ["La", 0.1414, 0.9493, 0.7916], ["O", 0.7707, 0.4213, 0.7196], ["Al", 0.8255, 0.5147, 0.6774], ["Al", 0.1405, 0.0491, 0.6835], ["La", 0.6062, 0.0763, 0.5833], ["Al", 0.0662, 0.3927, 0.8852], ["La", 0.7221, 0.4393, 0.583], ["Al", 0.535, 0.8165, 0.635], ["O", 0.8038, 0.8663, 0.8805], ["O", 0.8071, 0.2545, 0.4673], ["O", 0.0496, 0.1841, 0.6704], ["O", 0.4054, 0.0801, 0.8799], ["Al", 0.3714, 0.7801, 0.8658], ["O", 0.7169, 0.6114, 0.8788], ["Al", 0.8486, 0.4159, 0.7686], ["La", 0.0542, 0.265, 0.4927], ["O", 0.2622, 0.3459, 0.6285]]}, "definitions": "The barrier for holes is the channel's valence edge less the insulator's, and that for electrons is the insulator's conduction edge less the channel's. By our own rule, the glass's valence edge passes over one filled level for every 20 anions, which in oxides usually puts it 0.2 to 0.7 eV under the highest, and with nitrogen can put it further. Its conduction edge passes over up to as many empty levels that are spread over fewer than ten atoms.", "run_times": ["r²SCAN and HSE06 on the channel's crystal in our DFT code (8 atoms): 26 s on 16 vCPUs (Intel Xeon).", "melt, quench and vibrations of the glass with PET-MAD, 6 runs (110 atoms): 1,191 to 2,491 s each on 4 vCPUs (AMD EPYC, Intel Xeon).", "r²SCAN relaxation of the glass in our DFT code, 6 runs (110 atoms): 117 to 290 s each on 16 vCPUs (AMD EPYC).", "levels of the glass in our DFT code, once with HSE06 and twice with dielectric-dependent PBE0, 6 runs (110 atoms): 220 to 383 s each on 16 vCPUs (AMD EPYC, Intel Xeon).", "melt and quench of the insulator on the channel with PET-MAD, 10 runs (229 atoms): 873 to 1,514 s each on 16 vCPUs (AMD EPYC, Intel Xeon).", "r²SCAN relaxation of the stack in our DFT code, 10 runs (229 atoms): 102 to 176 s each on 16 vCPUs (AMD EPYC, Intel Xeon)."]}